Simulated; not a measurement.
{"formula": "ScZr2TiN4", "space_group": "P2/m", "property": "plasma frequency and Fermi velocity", "method": {"name": "r²SCAN", "program": "The DFT code and BoltzTraP2 26.3.1", "known_error": "In our tests on 28 metals, its plasma frequencies missed the measured ones by 13% in the median and were mostly too high, most of all in the magnets Fe and FeSn, at 1.7 and 2.6 times the measured."}, "notes": ["BoltzTraP2 interpolated the bands from 4631 irreducible k-points. The sums over the Fermi surface are at 300 K, without spin–orbit coupling. The plasma frequency is Drude's, unscreened. All electrons are taken to have one mean free path λ, which isn't calculated. Correlations that make electrons heavier are left out."], "values": {"plasma_frequency_eV": 6.21, "rms_fermi_velocity_1e5_m_per_s": 7.1, "resistivity_times_mean_free_path_1e-16_ohm_m2": 9.62, "lowest_plasma_frequency_eV": 5.92, "highest_plasma_frequency_eV": 6.43, "resistivity_times_mean_free_path_along_best_axis_1e-16_ohm_m2": 9.11, "resistivity_times_mean_free_path_along_worst_axis_1e-16_ohm_m2": 10.3}, "structure": {"cell": {"a": 5.472, "b": 3.173, "c": 5.494, "beta": 109.5}, "sites": [["Sc", "1a", 0, 0, 0], ["Zr", "1e", 0.5, 0.5, 0], ["Zr", "1g", 0.5, 0, 0.5], ["Ti", "1f", 0, 0.5, 0.5], ["N", "2m", 0.2394, 0, 0.7424], ["N", "2n", 0.2438, 0.5, 0.2526]], "relaxed_in": "r²SCAN", "starting_structure": "a calculated one from the Alexandria database"}, "ground_state": {"method": "r²SCAN", "program": "dft", "energy_above_hull_meV_per_atom": 49, "magnetic_order": "none"}, "notes_on_the_results": {"notes": ["The plasma frequency is 6.43 eV at 3° from a, 6.27 along b and 5.92 at 3° from the normal to the ab plane, with a root mean square of 6.21. On their own k-mesh, these sums have 0.33 states per eV and atom at the Fermi level.", "The resistivity times λ is 9.11 × 10⁻¹⁶ Ω m² at 4° from a, 9.56 along b and 10.3 at 4° from the normal to the ab plane, with a harmonic mean of 9.62."]}, "run_times": {"this_property": ["r²SCAN single point with band energies, 8 runs (8 atoms, 490 k-points): from 9 s (bands at 241 k-points) to 19 s (bands at 2,315 k-points) on 16 vCPUs (AMD EPYC), summing to 1.8 min.", "BoltzTraP2, band interpolation and Boltzmann transport, 3 runs (8 atoms, 4 bands): from 8 s (241 irreducible k-points) to 20 s (1,688 irreducible k-points) on 4 vCPUs (Intel Xeon), summing to 37 s.", "BoltzTraP2, band interpolation and Boltzmann transport (8 atoms, 4 bands, 4,631 irreducible k-points): 51 s on 32 vCPUs (Intel Xeon).", "Together these used 58 vCPU-minutes."]}}